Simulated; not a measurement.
{"formula": "BaZnOS", "space_group": "Cmcm", "property": "relaxed structure and ground state", "method": {"name": "vdW-DF-cx", "program": "VASP 6.6.1", "in_general": "The crystal is relaxed with density functional theory in VASP, a plane-wave PAW code, using vdW-DF-cx, a nonlocal van der Waals functional, with spin. DFT starts from a learned potential's guess (PET-MAD or PET-OMat) where that lies near the starting structure, and from the starting structure too where the guess goes far. A few collinear magnetic orders are tried wherever a moment survives, and the relaxation keeps the starting symmetry unless such an order lowers it. All this is at 0 K, for perfectly ordered crystals, without zero-point energy, spin–orbit coupling or a Hubbard U. VASP gives the energies, forces and stresses, and our own optimiser moves the atoms and the cell, with the stress corrected for the finite cutoff."}, "structure": {"cell": {"a": 3.927, "b": 12.767, "c": 6.059}, "sites": [["Ba", "4c", 0, 0.3942, 0.25], ["Zn", "4c", 0, 0.1004, 0.25], ["O", "4a", 0, 0, 0], ["S", "4c", 0, 0.6961, 0.25]], "relaxed_in": "vdW-DF-cx", "starting_structure": "a measured one from the Crystallography Open Database", "before_relaxation": {"space_group": "Cmcm", "cell": {"a": 3.962, "b": 12.854, "c": 6.117}, "sites": [["Ba", "4c", 0, 0.3921, 0.25], ["Zn", "4c", 0, 0.0978, 0.25], ["O", "4a", 0, 0, 0], ["S", "4c", 0, 0.6939, 0.25]]}}, "values": {"volume_Å3_per_atom": 18.99, "density_g_per_cm3": 5.48, "formation_energy_eV_per_atom": -1.931, "band_gap_eV": 2.24, "least_direct_gap_eV": 2.41, "magnetic_order": "none"}, "measured": ["Measured at 240 K: a = 3.962 Å, b = 12.854 Å and c = 6.117 Å (Broadley et al., Inorganic Chemistry, 2005; COD 4310117). The relaxed volume is 2.5% smaller. In the measured cell, the relaxed fractional coordinates put every atom within 0.04 Å of its measured place."], "notes_on_the_results": {"notes": ["Relaxed BaZnOS: space group Cmcm, 8 atoms in the primitive cell, 18.99 Å³ per atom, 5.48 g/cm³", "Neighbours: Ba has 4 O at 2.82 Å and 4 S (2 at 3.20 and 2 at 3.24 Å) [1 more S at 3.85 Å]. Zn has 2 O at 1.98 Å (100° apart) and 2 S at 2.31 Å [ZnO₂S₂ tetrahedron, angles 100 to 116°]. O has 2 Zn at 1.98 Å (180° apart) and 4 Ba at 2.82 Å. S has 2 Zn at 2.31 Å (116° apart) and 4 Ba (2 at 3.20 and 2 at 3.24 Å). The shortest Ba–Zn distance is 3.28 Å, Ba–Ba 3.93 Å and Zn–Zn 3.93 Å.", "Formation energy: −1.931 eV per atom, from bcc Ba (space group Im-3m), hcp Zn (space group P6_3/mmc), O₂ molecules and orthorhombic S₈ (space group Fddd).", "Magnetism: no moments survive from a start with parallel spins.", "Band gap (vdW-DF-cx): 2.24 eV, indirect, from Γ to the zone-boundary point k = (0, 1, 0). The least direct gap is 2.41 eV, at Γ. Here k is in the reciprocal axes of the conventional cell."]}, "run_times": {"this_calculation": ["VASP, vdW-DF-cx single point, 2 runs (8 atoms): 43 s (45 k-points, spin-polarised, light settings) and 45 s (144 k-points) on 16 vCPUs.", "The learned potential PET-OMat, finite-difference Hessian to precondition DFT's relaxation (8 atoms): 9 s on 4 vCPUs (AMD EPYC).", "VASP, vdW-DF-cx relaxation (8 atoms, 45 k-points, 4 steps): 78 s on 16 vCPUs (Intel Xeon).", "VASP, vdW-DF-cx single point with band energies (8 atoms, 60 k-points, bands at 91 k-points): 94 s on 16 vCPUs (AMD EPYC).", "Together these used 70 vCPU-minutes."]}}